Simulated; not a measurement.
{"formula": "YMgPd2In4", "space_group": "Amm2", "property": "relaxed structure and formation energy", "method": {"name": "r²SCAN", "program": "dft", "known_error": "On alloys and other crystals with few anions or none in our tests, it missed measured formation enthalpies by 0.05 eV per atom and volumes by 1.5% on average. Its competing phases and elements may have used any of our builds. Put on one zero, their energies agreed within 0.13 meV per atom in nine of ten, but about one magnetic run in fifty ended in another state."}, "notes": ["A learned potential took the relaxation's first steps, and DFT finished it. No distortion of lower symmetry was looked for, except any that an order of spins or orbitals brings, so the crystal may be unstable against one.", "The hull is built from a list of measured and predicted phases of these elements, in the same method. Most of those were relaxed by a learned potential and then loosely by DFT, which in a few left the potential's cell as it was.", "In our tests the cohesive energies of 22 transition metals missed by 0.4 eV per atom on average, and a compound carries its elements' errors in proportion.", "The states at the Fermi level are averaged over about 0.1 eV.", "A label such as Pd1 counts that element's sites, in the structure's order.", "Our list of phases has no other structure of this formula, so none was compared."], "structure": {"cell": {"a": 7.628, "b": 4.39, "c": 10.251}, "sites": [["Y", "2a", 0, 0, 0], ["Mg", "2b", 0.5, 0, 0.1362], ["Pd", "2a", 0, 0, 0.2833], ["Pd", "2b", 0.5, 0, 0.8598], ["In", "4c", 0.2058, 0, 0.708], ["In", "4c", 0.3037, 0, 0.4271]], "relaxed_in": "r²SCAN", "before_relaxation": {"source": "a calculated one from the Open Quantum Materials Database", "space_group": "Amm2", "cell": {"a": 7.802, "b": 4.401, "c": 10.283}, "sites": [["Y", "2a", 0, 0, 0], ["Mg", "2b", 0.5, 0, 0.1341], ["Pd", "2a", 0, 0, 0.2873], ["Pd", "2b", 0.5, 0, 0.8563], ["In", "4c", 0.2046, 0, 0.7079], ["In", "4c", 0.3044, 0, 0.4266]]}}, "values": {"formation_energy_eV_per_atom": -0.592, "energy_above_hull_meV_per_atom": 29, "cohesive_energy_eV_per_atom": 3.55, "band_gap_eV": 0.0, "states_at_fermi_level_per_eV_per_atom": 0.36, "unenhanced_sommerfeld_coefficient_mJ_per_K2_per_mol_of_atoms": 0.85, "density_g_per_cm3": 7.6, "volume_Å3_per_atom": 21.45, "magnetic_order": "none", "dimensions_of_bonding": 3, "is_polar": true, "nearest_neighbours_Å": {"Pd–In": 2.73, "Mg–Pd": 2.83, "Y–Pd": 2.9}, "neighbours": {"Y": "3 Pd (1 at 2.90 and 2 at 3.12 Å) and 10 In (4 at 3.28, 2 at 3.38 and 4 at 3.44 Å)", "Mg": "3 Pd (1 at 2.83 and 2 at 3.17 Å) and 10 In (4 at 3.22, 2 at 3.34 and 4 at 3.41 Å)", "Pd1": "6 In (2 at 2.75 and 4 at 2.81 Å) and 3 Y (1 at 2.90 and 2 at 3.12 Å)", "Pd2": "6 In (2 at 2.73 and 4 at 2.75 Å) and 3 Mg (1 at 2.83 and 2 at 3.17 Å)", "In1": "3 Pd (1 at 2.73 and 2 at 2.81 Å), 4 In (1 at 2.97, 1 at 3.14 and 2 at 3.23 Å), 2 Mg at 3.22 Å and 3 Y (1 at 3.38 and 2 at 3.44 Å)", "In2": "3 Pd at 2.75 Å, 4 In (1 at 2.97, 1 at 3.00 and 2 at 3.23 Å), 2 Y at 3.28 Å and 3 Mg (1 at 3.34 and 2 at 3.41 Å)"}, "lowest_mixture_of_other_formulas": [{"formula": "MgPd2In2", "space_group": "P-3m1", "share_of_atoms": 0.417, "formation_energy_eV_per_atom": -0.617, "structure_is_from": "Alexandria"}, {"formula": "YIn3", "space_group": "Pm-3m", "share_of_atoms": 0.333, "formation_energy_eV_per_atom": -0.528, "structure_is_from": "the Materials Project"}, {"formula": "YPdIn2", "space_group": "I4mm", "share_of_atoms": 0.167, "formation_energy_eV_per_atom": -0.771, "structure_is_by_analogy": true}, {"formula": "MgPd", "space_group": "Pm-3m", "share_of_atoms": 0.083, "formation_energy_eV_per_atom": -0.717, "structure_is_from": "the Materials Project"}], "energy_above_that_mixture_meV_per_atom": 29}, "notes_on_the_results": {"notes": ["The formation energy is relative to hcp Y (ferromagnetic in r²SCAN, unlike the real metal; the moments lower that metal by about 40 meV per Y atom), hcp Mg, fcc Pd (ferromagnetic in r²SCAN, unlike the real metal; the moments lower that metal by about 10 meV per Pd atom) and tetragonal In.", "No lower state came from starting with parallel spins."]}, "run_times": {"relaxation_and_ground_state": ["The learned potential PET-MAD, first guess at the structure, which DFT may not use (8 atoms): 11 s on 4 vCPUs (AMD EPYC).", "r²SCAN single point, 5 runs (8 atoms): from 8 s (240 k-points, light settings) to 24 s (540 k-points) on 4 vCPUs (AMD EPYC), summing to 96 s.", "r²SCAN relaxation (8 atoms, 240 k-points, 5 steps): 15 s on 16 vCPUs (AMD EPYC).", "r²SCAN single point with band energies (8 atoms, 288 k-points, bands at 244 k-points): 18 s on 16 vCPUs (AMD EPYC).", "Together these used 16 vCPU-minutes."]}}